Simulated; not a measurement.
{"formula": "LiSc(IO3)4", "space_group": "P-1", "property": "refractive index and optical absorption", "method": {"name": "r²SCAN+rVV10 by independent particles, moved to HSE06's gap, without excitons, local fields, phonons or spin–orbit coupling", "program": "dft", "known_error": "In our tests on 54 crystals with direct gaps over 1.2 eV, it missed the refractive index measured below the gap by 3% on average, while Abbe numbers were about a quarter too high, and absorption near the edge was often only half the measured."}, "notes": ["Local fields would lower the index and the absorption most for light polarised perpendicular to its layers. In our tests on four layered semiconductors, that index less the one within the layers was 0.2 to 0.6 too high, so a large birefringence may be half the real one, and a small one many times too small or of the wrong sign. If p, d or f levels of I form a band edge, spin–orbit coupling mixes them, which can brighten a weak or forbidden transition, though not one that parity forbids, and can shrink the spread between polarisations.", "Coordinates of k are in the reciprocal axes of the conventional cell.", "The remaining notes are on the crystal's structure and ground state.", "The gap in r²SCAN+rVV10 is typically 20 to 30% too narrow, by our tests."], "caution": "Some of these results are doubtful; see the notes after them.", "values": {"refractive_index_at_long_wavelengths": 2.01, "electronic_permittivity": 4.02, "refractive_index_at_589_nm": 2.06, "refractive_index_at_589_nm_by_polarisation": {"at 31° from a": 1.96, "at 32° from c": 2.05, "at 7° from b": 2.16}, "birefringence_at_long_wavelengths": 0.174, "birefringence_at_589_nm": 0.191, "abbe_number": 27, "onset_of_direct_absorption_at_1_per_μm_eV": 4.94, "onset_above_band_gap_eV": 0.09, "onset_of_direct_absorption_at_10_per_μm_eV": 5.24, "direct_absorption_at_589_nm_per_μm": 0, "efficiency_of_an_ideal_solar_cell_0.5_μm_thick_by_direct_absorption_percent": 0.0}, "structure": {"cell": {"a": 4.843, "b": 6.398, "c": 8.513, "alpha": 86.02, "beta": 89.92, "gamma": 88.47}, "sites": [["Li", "1a", 0, 0, 0], ["Sc", "1c", 0, 0.5, 0], ["I", "2i", 0.0124, 0.797, 0.6578], ["I", "2i", 0.4911, 0.7229, 0.2607], ["O", "2i", 0.1393, 0.7592, 0.863], ["O", "2i", 0.2036, 0.035, 0.6059], ["O", "2i", 0.2478, 0.2751, 0.8937], ["O", "2i", 0.2471, 0.6126, 0.572], ["O", "2i", 0.2805, 0.5174, 0.1841], ["O", "2i", 0.2857, 0.9453, 0.1839]], "relaxed_in": "r²SCAN+rVV10", "starting_structure": "a guess, made by putting other elements into another crystal's structure, and relaxing or resizing it with learned potentials"}, "ground_state": {"method": "r²SCAN+rVV10", "program": "dft", "energy_above_hull_meV_per_atom": 3, "magnetic_order": "none"}, "notes_on_the_results": {"notes": ["Every transition is moved up by 0.99 eV, which makes the least direct gap 4.86 eV, as in HSE06. That is also its band gap.", "The transition across r²SCAN+rVV10's least direct gap, at the zone-boundary point k = (0.5, 0, 0), is weak: its Kane energy 2|p|²/m is 0.55 eV, as a mean over polarisations. The first transition at that point whose mean Kane energy is 1 eV or more lies 1.04 eV higher.", "Some polarisation reaches 1 per μm at 4.87 eV, and at 5.28 eV all of them do, a spread of 0.41 eV. The first polarisation lies at 25° from a and the last at 47° from a, 69° apart.", "Up to 12 eV, the mean ε₂, smoothed by 0.1 eV, has a peak of 6.3 at 6.3 eV.", "Spin–orbit coupling, which is left out, narrows the least direct gap by 0.06 eV, and may move the onsets by as much.", "The onsets share the error of HSE06's gap. In our tests on crystals other than halides to which it gave 4 to 6 eV, HSE06 missed 14 measured band gaps by 0.4 eV on average, nearly always too narrow, and 28 edges of absorption by as much, either way."]}, "run_times": {"this_property": ["HSE06 single point with band energies (18 atoms, 24 k-points, bands at 7 k-points): 12 s on 16 vCPUs (AMD EPYC).", "r²SCAN+rVV10 single point with independent-particle optics (18 atoms, 72 k-points, 36-point k-mesh for the optics, 138 bands, k·p interpolation between the k-points): 19 s on 16 vCPUs (AMD EPYC).", "r²SCAN+rVV10 single point with independent-particle optics (18 atoms, 72 k-points, 1 k-point for the optics, 37 empty bands): 18 s on 16 vCPUs (AMD EPYC).", "Together these used 13 vCPU-minutes."]}}